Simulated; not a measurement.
{"formula": "HoMn2Si2", "space_group": "I4/mmm", "property": "plasma frequency and Fermi velocity", "method": {"name": "r²SCAN", "program": "Our DFT code and BoltzTraP2 26.3.1", "known_error": "In our tests on 28 metals, its plasma frequencies missed the measured ones by 13% in the median and were mostly too high, most of all in the magnets Fe and FeSn, at 1.7 and 2.6 times the measured."}, "notes": ["BoltzTraP2 interpolated the bands from 140 irreducible k-points. The sums over the Fermi surface are at 300 K, without spin–orbit coupling. The plasma frequency is Drude's, unscreened. All electrons are taken to have one mean free path λ, which isn't calculated. Correlations that make electrons heavier are left out.", "These are the figures of the magnetic order that is given, and can change much with that order.", "The remaining notes are on the crystal's structure and ground state.", "Ho is calculated as trivalent, with its 4f electrons held in the core, so their moment and levels are left out. Its PAW file is pslibrary's, regenerated with an added f projector that was set by agreement with VASP.", "r²SCAN can give a metal moments that are too large, or that the real one lacks, and can choose the wrong order."], "values": {"plasma_frequency_eV": 3.35, "rms_fermi_velocity_1e5_m_per_s": 4.28, "resistivity_times_mean_free_path_1e-16_ohm_m2": 19.0, "lowest_plasma_frequency_eV": 3.23, "highest_plasma_frequency_eV": 3.6, "resistivity_times_mean_free_path_along_best_axis_1e-16_ohm_m2": 17.8, "resistivity_times_mean_free_path_along_worst_axis_1e-16_ohm_m2": 19.7}, "structure": {"cell": {"a": 3.865, "c": 10.444}, "sites": [["Ho", "2a", 0, 0, 0], ["Mn", "4d", 0, 0.5, 0.25], ["Si", "4e", 0, 0, 0.3829]], "relaxed_in": "r²SCAN", "starting_structure": "a measured one from the Crystallography Open Database"}, "ground_state": {"method": "r²SCAN", "program": "our DFT code", "energy_above_hull_meV_per_atom": 0, "magnetic_order_without_4f_moments": "antiferromagnetic"}, "notes_on_the_results": {"notes": ["The plasma frequency is 3.23 eV in the ab plane and 3.60 along c, with a root mean square of 3.35.", "The resistivity times λ is 19.7 × 10⁻¹⁶ Ω m² in the ab plane and 17.8 along c, with a harmonic mean of 19.0."]}, "run_times": {"this_property": ["Our DFT code, r²SCAN single point with band energies, 3 runs (10 atoms, 588 k-points, spin-polarised): from 10 s (bands at 56 k-points) to 20 s (bands at 320 k-points) on 16 vCPUs (AMD EPYC), summing to 44 s.", "BoltzTraP2, band interpolation and Boltzmann transport, 2 runs (10 atoms, 10 bands): 3 s (56 irreducible k-points) and 4 s (140 irreducible k-points) on 4 vCPUs (Intel Xeon).", "Together these used 12 vCPU-minutes."]}}